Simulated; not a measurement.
{"formula": "Ga3AlSb4", "space_group": "P-43m", "property": "point defect", "of": {"defect": "Si on Al's site"}, "method": {"name": "HSE06 supercell at one k-point, with the atoms held where r²SCAN+rVV10 left them after a search in PBEsol, and corrected for its size", "program": "VASP 6.6.1, with our DFT code for the band gap and the permittivities, and pydefect 0.10.1 for the correction", "known_error": "Twenty donors' levels were 0.13 eV from measured ones on average, but the eight deeper than 0.1 eV were 0.3 off and the worst 1.2."}, "notes": ["Charges from +1 to −1 were calculated, in a supercell of 48 atoms whose images lie 10.6 Å apart. There, at one mean-value k-point, away from Γ, VASP relaxed seven defect structures with PBEsol, and then, with r²SCAN+rVV10, the best at each charge that the defect held. A relaxation stops, often at its first step in the second functional, once it is predicted to gain under 4 meV more in the first or 8 meV in the second, and that gain is counted. One that runs out of steps may have up to 50 meV left. The size correction (after Kumagai and Oba) uses a static permittivity of 14.8.", "A DX centre isn't ruled out, since the search has missed that deep state of charge −1 in other such donors. Only the nearest neighbours are listed, so longer bonds may be left out.", "A shallow level's depth isn't the hybrid's own, since the model takes its mass and permittivity from the study in r²SCAN.", "The remaining notes are on the crystal's structure and ground state.", "Without spin–orbit coupling, a narrow gap in r²SCAN+rVV10 of a compound of Sb, Te, Hg or Tl can be too wide as well as too narrow.", "With spin–orbit coupling a gap in r²SCAN+rVV10 is usually too narrow, so it needn't be nearer the real one than the gap without."], "caution": "Some of these results are doubtful; see the notes after them.", "structure": {"cell": {"a": 6.119}, "sites": [["Ga", "3c", 0, 0.5, 0.5], ["Al", "1a", 0, 0, 0], ["Sb", "4e", 0.2507, 0.2507, 0.2507]], "relaxed_in": "r²SCAN+rVV10", "starting_structure": "an ordered model of a disordered alloy, made by putting other elements into a structure from the Materials Project or the Crystallography Open Database and relaxing it with the learned potential PET-OMat"}, "values": {"host_band_gap_eV": 1.06, "stable_charges": [1, 0], "transition_levels": [{"charges": "+1/0", "above_valence_band_eV": 1.05, "below_conduction_band_eV": 0.01, "kind": "shallow donor"}]}, "ground_state": {"method": "r²SCAN+rVV10", "program": "our DFT code", "energy_above_hull_meV_per_atom": 2, "magnetic_order": "none"}, "notes_on_the_results": {"notes": ["VASP then ran HSE06 on two of the defect's structures and on the perfect cell, with the atoms held. Those are the states that were stable in r²SCAN or might become so, and the hybrid hasn't tested any other charge. The valence-band top is the perfect cell's highest level, moved by r²SCAN's step from its k-point to the true top, and the gap of 1.1 eV is HSE06's by our DFT code. These values leave out spin–orbit coupling, which narrows the ground state's gap by 0.22 eV.", "As the Fermi level rises through the gap, the defect's charge goes from +1 to 0. (+1/0) is shallow: no deeper state of its electron was found, and a hydrogen-like model with a calculated band mass of 0.18 free-electron masses binds it by roughly 0.011 eV. No negative state was found to be stable in the gap.", "Counting from the valence-band top, the study from r²SCAN+rVV10's energies, in the same gap, has (+1/0) shallow, about 0.011 eV from the conduction-band bottom by a hydrogen-like model.", "At a charge of +1, it has 4 Sb at 2.62 Å, where Al had 4 Sb at 2.66 Å.", "In HSE06 some of the charge is in a band at a charge of 0, so that state is left out.", "These further numbers aren't settled. A state at a charge of 0 isn't counted, since some of the charge is in a band. If it is counted, then by HSE06's own states, at +1 and 0, (+1/0) lies 0.25 eV inside the conduction band. The energy of so spread an electron depends on the cell. At its one k-point, the perfect crystal's lowest empty level lies 0.57 eV above the conduction-band bottom, and the electron gains up to 0.10 eV by exchange with itself."]}, "run_times": {"this_property": ["Our DFT code, r²SCAN single point, 2 runs (8 atoms): 6 s (54 k-points) and 10 s (256 k-points) on 4 vCPUs (AMD EPYC).", "Our DFT code, r²SCAN single point with band energies, 3 runs (8 atoms, 5×5×5 k-mesh): from 6 s (bands at 4 k-points) to 12 s (bands at 36 k-points) on 4 vCPUs (AMD EPYC), summing to 27 s.", "Our DFT code, HSE06 single point with band energies (8 atoms, 5×5×5 k-mesh, bands at 2 k-points): 44 s on 16 vCPUs (AMD EPYC).", "Our DFT code, r²SCAN DFPT Γ-point phonons, permittivity and Born charges with their ground state (8 atoms, 256 k-points, 256-point k-mesh for the density and further k-points of its own for the field's response): 49 s on 16 vCPUs (AMD EPYC).", "pydefect, finite-size charge corrections, 7 runs: 2 s each on 4 vCPUs, summing to 14 s.", "Its runs, timed or not, include those on the perfect crystal, and the semilocal search for the defect's structures."]}}